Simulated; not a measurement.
{"formula": "RbLiPaSe3", "space_group": "Cmcm", "property": "altermagnetism and spin splitting", "method": {"name": "r²SCAN+rVV10", "program": "dft", "known_error": "Its classing of a given order agreed with a second analysis for all 137 antiferromagnets in our tests, so it is as sure as the calculated order and structure."}, "notes": ["The values leave out spin–orbit coupling.", "The remaining notes are on the crystal's structure and ground state.", "Few compounds of Pa have been made, so a missing competing phase is likelier than usual.", "A partly filled 5f shell has several states in r²SCAN, and a calculation can end in one that is up to 0.1 eV per atom above the lowest, with another gap and another ranking of the magnetic orders.", "The moments on protactinium are the spins alone, without the orbital moment, which opposes the spin and is usually as large or larger. The real moments on protactinium, and their order, may be quite different, or they may vanish.", "r²SCAN puts the filled 5f levels of protactinium too high and the empty ones too low, so the real gap may be much wider than r²SCAN's.", "With spin–orbit coupling a gap in r²SCAN+rVV10 is usually too narrow, so it needn't be nearer the real one than the gap without.", "r²SCAN+rVV10 can choose the wrong magnetic order, or give one to a crystal that really has none."], "caution": "The crystal's structure or ground state is in some doubt; see the notes after the results.", "values": {"is_altermagnet": false, "largest_spin_moment_within_a_sphere_μB": 0.99, "best_other_order_less_best_altermagnet_meV_per_magnetic_atom": -1.9}, "structure": {"cell": {"a": 4.272, "b": 14.549, "c": 11.038}, "sites": [["Rb", "4c", 0, 0.259, 0.25], ["Li", "4c", 0, 0.5389, 0.25], ["Pa", "4a", 0, 0, 0], ["Se", "4c", 0, 0.9448, 0.25], ["Se", "8f", 0, 0.374, 0.5525]], "relaxed_in": "r²SCAN+rVV10", "starting_structure": "a calculated one from the Open Quantum Materials Database"}, "ground_state": {"method": "r²SCAN+rVV10", "program": "dft", "energy_above_hull_meV_per_atom": 0, "magnetic_order": "antiferromagnetic"}, "notes_on_the_results": {"notes": ["In the calculated order, spins are opposed in all of the Pa–Pa pairs at 4.27 Å and in all at 5.52 Å. The real crystal's pattern can be another.", "It isn't an altermagnet, since a translation takes one spin's atoms to the other's, which makes the two spins' bands the same at every k-point. Of the orders that were searched, the best altermagnet lies 1.9 meV per Pa higher. That compares the best order of each sort on the structure and k-points of the search's rougher runs, and so leaves out what each gains by relaxing.", "The remaining notes are on the crystal's structure and ground state.", "The ground state's band edges weren't searched for again with spin–orbit coupling, so its gap with that may be too wide."]}}